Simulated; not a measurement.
{"formula": "C4H5CdClN2O3", "space_group": "P2_1/c", "property": "relaxed structure and formation energy", "method": {"name": "r²SCAN+rVV10", "program": "dft", "known_error": "On molecular and organic crystals with hydrogen in our tests, none with a Hubbard U, it put 14 formation energies 0.1 eV per atom below their measured enthalpies, and made volumes 5% too small, on average. Its competing phases and elements may have used any of our builds. Put on one zero, their energies agreed within 0.13 meV per atom in nine of ten, but about one magnetic run in fifty ended in another state."}, "notes": ["The hull is built from a list of measured and predicted phases of these elements, in the same method. Most of those were relaxed by a learned potential and then loosely by DFT, which in a few left the potential's cell as it was.", "The formation energy leaves out zero-point energy, which matters with so much hydrogen, and in our tests those of compounds rich in N–H bonds lay 0.06 to 0.19 eV per atom below their measured enthalpies.", "An organic compound can lie far above the hull and still keep, since its bonds change only over high barriers.", "The groups are judged by their atoms' distances, and leave out bonds to metals.", "A label such as C1 counts that element's sites, in the structure's order.", "The formation energy is relative to hcp Cd, graphite, O₂ molecules, N₂ molecules, H₂ molecules and Cl₂ molecules.", "Our list of phases has no other structure of this formula, so none was compared.", "The gap in r²SCAN+rVV10 is typically 20 to 30% too narrow, by our tests."], "values": {"formation_energy_eV_per_atom": -0.621, "energy_above_hull_meV_per_atom": 164, "cohesive_energy_eV_per_atom": 4.58, "band_gap_eV": 4.44, "gap_is_direct": true, "least_direct_gap_eV": 4.44, "density_g_per_cm3": 2.61, "volume_Å3_per_atom": 11.0, "magnetic_order": "none", "covalent_groups_of_non_metals_per_formula_unit": {"C4H3N2O2": 1, "H2O": 1}, "dimensions_of_bonding": 2, "is_polar": false, "nearest_neighbours_Å": {"O–H": 0.97, "N–H": 1.02, "C–H": 1.08, "C–O": 1.26, "N–N": 1.33, "C–N": 1.34, "H–Cl": 2.27, "Cd–N": 2.28}, "neighbours": {"Cd": "1 N at 2.28 Å, 3 O (1 at 2.29, 1 at 2.35 and 1 at 2.36 Å) and 2 Cl at 2.61 and 2.64 Å [CdNO₃Cl₂ octahedron, angles 71 to 106°]", "C1": "2 O at 1.26 and 1.27 Å (125° apart) and 1 C at 1.48 Å", "C2": "1 N at 1.34 Å and 2 C at 1.40 and 1.48 Å", "C3": "1 H at 1.08 Å, 1 N at 1.35 Å and 1 C at 1.38 Å (N–C–C 107°)", "C4": "1 H at 1.08 Å and 2 C at 1.38 and 1.40 Å (C–C–C 105°)", "O1 and O2": "1 C at 1.26 to 1.27 Å and 1 Cd at 2.29 to 2.36 Å (C–O–Cd 116 to 129°)", "O3": "2 H at 0.97 and 0.99 Å (103° apart) and 1 Cd at 2.35 Å", "N1": "1 N at 1.33 Å, 1 C at 1.34 Å (N–N–C 106°) and 1 Cd at 2.28 Å", "N2": "1 H at 1.02 Å, 1 N at 1.33 Å and 1 C at 1.35 Å (N–N–C 112°)", "H1": "1 N at 1.02 Å, facing 1 O at 1.90 Å (N–H···O 147°)", "H2 and H3": "1 C at 1.08 Å", "H4": "1 O at 0.99 Å, facing 1 O at 1.70 Å (O–H···O 165°)", "H5": "1 O at 0.97 Å, facing 1 Cl at 2.27 Å (O–H···Cl 160°)", "Cl": "1 H at 2.27 Å (bonded to another atom) and 2 Cd at 2.61 and 2.64 Å (Cd–Cl–Cd 95°)"}, "shortest_distances_of_other_pairs_Å": {"Cd–Cd": 3.86}, "lowest_mixture_of_other_formulas": [{"formula": "CdCO3", "space_group": "R-3c", "share_of_atoms": 0.268, "formation_energy_eV_per_atom": -1.547, "structure_is_from": "the Materials Project"}, {"formula": "NH4Cl", "space_group": "P-43m", "share_of_atoms": 0.268, "formation_energy_eV_per_atom": -0.706, "structure_is_from": "the Materials Project"}, {"formula": "C", "share_of_atoms": 0.183}, {"formula": "NH4CH2O2N", "space_group": "Ibam", "share_of_atoms": 0.147, "formation_energy_eV_per_atom": -0.731, "structure_is_from": "the Materials Project"}, {"formula": "Cd(NH3)2Cl2", "space_group": "C2/m", "share_of_atoms": 0.098, "formation_energy_eV_per_atom": -0.738, "structure_is_from": "the Materials Project"}, {"formula": "N2", "space_group": "P4_2/mnm", "share_of_atoms": 0.036, "formation_energy_eV_per_atom": -0.047, "structure_is_from": "the Materials Project"}], "energy_above_that_mixture_meV_per_atom": 164}, "measured": ["Measured at an unlisted temperature: a = 7.018 Å, b = 10.316 Å, c = 10.905 Å and β = 110.92° (Liu et al., Inorganica Chimica Acta, 2014; COD 1518319). The relaxed volume is 4.6% smaller. In the measured cell, the relaxed fractional coordinates put every atom but H within 0.11 Å of its measured place, and every H within 0.22 Å. A measured place of H is often rough, above all where it was found with X-rays, which hardly see H and put it too near the atom that it is bonded to.", "Measured: volume 11.52 Å³/atom (293 K, diffraction)."], "structure": {"cell": {"a": 6.837, "b": 10.279, "c": 10.858, "beta": 112.74}, "sites": [["Cd", "4e", 0.1859, 0.141, 0.4989], ["C", "4e", 0.2248, 0.1442, 0.2106], ["C", "4e", 0.2423, 0.0725, 0.0972], ["C", "4e", 0.2622, 0.5681, 0.4491], ["C", "4e", 0.2745, 0.5597, 0.5791], ["O", "4e", 0.192, 0.235, 0.6984], ["O", "4e", 0.2396, 0.0781, 0.3123], ["O", "4e", 0.4422, 0.6441, 0.9097], ["N", "4e", 0.213, 0.1391, 0.9856], ["N", "4e", 0.2247, 0.0529, 0.8979], ["H", "4e", 0.2107, 0.0868, 0.8066], ["H", "4e", 0.2784, 0.649, 0.3904], ["H", "4e", 0.3007, 0.6385, 0.6492], ["H", "4e", 0.3726, 0.5651, 0.8606], ["H", "4e", 0.3932, 0.6467, 0.9828], ["Cl", "4e", 0.2177, 0.589, 0.1139]], "relaxed_in": "r²SCAN+rVV10", "before_relaxation": {"source": "a measured one from the Crystallography Open Database", "space_group": "P2_1/c", "cell": {"a": 7.018, "b": 10.316, "c": 10.905, "beta": 110.92}, "sites": [["Cd", "4e", 0.1807, 0.1405, 0.4975], ["C", "4e", 0.2218, 0.1455, 0.211], ["C", "4e", 0.2385, 0.0742, 0.0965], ["C", "4e", 0.2611, 0.5636, 0.4494], ["C", "4e", 0.2721, 0.5564, 0.5772], ["O", "4e", 0.1869, 0.2344, 0.6977], ["O", "4e", 0.2411, 0.0809, 0.313], ["O", "4e", 0.4583, 0.6414, 0.9125], ["N", "4e", 0.2106, 0.1417, 0.9868], ["N", "4e", 0.2246, 0.0558, 0.8994], ["H", "4e", 0.2118, 0.0749, 0.8201], ["H", "4e", 0.2762, 0.6379, 0.4055], ["H", "4e", 0.2966, 0.6236, 0.6377], ["H", "4e", 0.388, 0.577, 0.872], ["H", "4e", 0.42, 0.649, 0.978], ["Cl", "4e", 0.2065, 0.5884, 0.108]]}}, "notes_on_the_results": {"notes": ["DFT reaches this structure both by itself and after a learned potential has taken the relaxation's first steps. No distortion of lower symmetry was looked for, except any that an order of spins or orbitals brings, so the crystal may be unstable against one.", "Through its 3 O, 1 N and 2 Cl, Cd shares an edge with 1 Cd. That count leaves out C.", "The strongest bonds, judged by their lengths, form layers, and the shortest contact between those is O–H at 1.70 Å. Between atoms other than H it is O–O at 2.67 Å.", "The relaxed crystal is itself among the listed phases, and the Materials Project or the COD lists a sample in its space group.", "No moments survive from a start with parallel spins.", "The band gap is direct, at a point near k = (0.13, 0, 0.29). The valence bands are as high at the zone-boundary point k = (0.5, 0, 0), to within 0.01 eV. Here k is in the reciprocal axes of the conventional cell."]}, "run_times": {"relaxation_and_ground_state": ["The learned potential PET-MAD, first guess at the structure, which DFT may not use (64 atoms): 24 s on 4 vCPUs (AMD EPYC).", "r²SCAN+rVV10 single point, 2 runs (64 atoms, 20 k-points, spin-polarised): 1.7 to 2.0 min each on 4 vCPUs (Intel Xeon).", "r²SCAN+rVV10 relaxation, 3 runs (64 atoms): from 15 s (12 k-points, 7 steps) to 60 s (20 k-points, 11 steps) on 16 vCPUs, summing to 1.7 min.", "r²SCAN+rVV10 relaxation (64 atoms, 12 k-points, 8 steps): 93 s on 4 vCPUs (Intel Xeon Platinum 8488C).", "r²SCAN+rVV10 single point with band energies, 3 runs (64 atoms, 20 k-points): from 3 s (bands at 20 k-points) to 4 s (bands at 47 k-points) on one H100 GPU, summing to 10 s.", "Together these used 50 vCPU-minutes and 10 s of an H100."]}}